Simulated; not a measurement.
{"formula": "Ca4N4Se", "space_group": "Pnma", "property": "band gap", "method": {"name": "HSE06, without phonons or spin–orbit coupling", "program": "dft", "known_error": "In our tests HSE06 closed several narrow gaps, of up to 0.3 eV, and an optical one of 0.75 eV. A zero can also be false where the real crystal has a lower symmetry."}, "notes": ["The calculation keeps the crystal's symmetry, so it could miss a gap that needs orbitals or charges to order, or atoms to pair."], "structure": {"cell": {"a": 12.824, "b": 3.632, "c": 13.36}, "sites": [["Ca", "4c", 0.0069, 0.25, 0.1158], ["Ca", "4c", 0.2425, 0.25, 0.7417], ["Ca", "4c", 0.267, 0.25, 0.4686], ["Ca", "4c", 0.4588, 0.25, 0.8675], ["N", "4c", 0.093, 0.25, 0.968], ["N", "4c", 0.1099, 0.25, 0.2509], ["N", "4c", 0.1326, 0.25, 0.8781], ["N", "4c", 0.1679, 0.25, 0.3345], ["Se", "4c", 0.3654, 0.25, 0.0882]], "relaxed_in": "r²SCAN", "starting_structure": "a calculated one from the Materials Project"}, "values": {"band_gap_eV": 0.0}, "ground_state": {"method": "r²SCAN", "program": "dft", "energy_above_hull_meV_per_atom": 57, "band_gap_eV": 0.0, "magnetic_order": "none"}, "run_times": {"this_property": ["HSE06 single point with band energies (36 atoms, 24 k-points, bands at 10 k-points): 53 s on 32 vCPUs (AMD EPYC)."]}}